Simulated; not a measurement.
{"formula": "Pd8Sn2B", "space_group": "Immm", "property": "optical response and colour of a metal", "method": {"name": "r²SCAN", "program": "dft", "known_error": "In our tests on 21 metals, its reflectance near 633 nm missed the measured one by 4 percentage points in the median, but by 19 to 28 in copper, TiN and AuAl₂, and in an earlier test by 38 in VN."}, "notes": ["The spectrum is that of independent particles, without local fields or spin–orbit coupling. The free electrons' damping isn't calculated, but taken as 0.1 eV. The transitions between bands are smeared by 0.1 eV, and their lifetimes, which would smooth peaks and dips, are left out.", "A reflectance is a flat surface's at normal incidence, and the colour is that of its mirror reflection in daylight. They and ε are means over polarisations. The film is free-standing and has that mean ε, and the sunlight is AM1.5G. The sphere is far smaller than the wavelength, and a value for a range is a mean over photon energy.", "The lowest plasmon is taken as the first energy at which ε₁ rises through zero with an ε₂ under 2, or under 5 if that zero is sharp."], "values": {"unscreened_plasma_energy_of_free_electrons_eV": 5.35, "least_unscreened_plasma_energy_over_polarisations_eV": 4.37, "polarisation_of_plasmon_and_onset": "along a", "lowest_plasmon_eV": null, "interband_onset_eV": null, "reflectance_percent": {"450 nm": 52, "550 nm": 56, "633 nm": 58, "650 nm": 59}, "permittivity_at_633_nm": {"ε1": -5.7, "ε2": 15}, "interband_ε2": {"0.5 eV": 71, "0.75 eV": 50, "1 eV": 30, "1.25 eV": 21, "1.5 eV": 18, "2 eV": 14, "3 eV": 9.8, "5 eV": 5.9}, "plasmonic_quality_−ε1/ε2_at_633_nm": 0.38, "colour_CIELAB": {"L*": 79, "a*": 0, "b*": 3, "C*": 3}, "sunlight_absorbed_by_an_opaque_piece_percent": 35, "daylight_through_a_10_nm_film_percent": 29, "width_of_hyperbolic_range_eV": 0.0, "absorption_of_a_small_sphere_in_water_um2_per_um3": {"400 to 700 nm": 21, "700 to 1350 nm": 5.3}, "mean_interband_ε2_from_800_to_2500_nm": 35}, "structure": {"cell": {"a": 4.565, "b": 5.629, "c": 13.05}, "sites": [["Pd", "4g", 0, 0.2433, 0], ["Pd", "4i", 0, 0, 0.1933], ["Pd", "8l", 0, 0.252, 0.381], ["Sn", "4j", 0.5, 0, 0.3184], ["B", "2b", 0, 0.5, 0.5]], "relaxed_in": "r²SCAN", "starting_structure": "a calculated one from the Alexandria database"}, "ground_state": {"method": "r²SCAN", "program": "dft", "energy_above_hull_meV_per_atom": 77, "magnetic_order": "none"}, "notes_on_the_results": {"notes": ["The free electrons' plasma energy is 5.35 eV (5.8 along a, 4.4 along b and 5.8 along c). The plasmon is given for light polarised along a, where the crystal conducts best. That polarisation's ε₁ first rises through zero at 4.25 eV, but with an ε₂ of 5.8 that is too damped to count as a plasmon. That polarisation has no plasmon up to 24 eV.", "For light polarised along a, the ε₂ of the transitions between bands is already over 1 at 0.3 eV, the lowest energy that is looked at, so no onset is given.", "At 633 nm, depending on the polarisation, it reflects 56% along a, 61% along b and 56% along c, a contrast of 4 points by the unrounded values.", "The absorption of a small sphere of it in water has no strong, clear peak between 0.5 and 5 eV, but rises to 58 μm² per μm³ by 5 eV. The sphere's plasmon needs ε₁ near −3.5 and a small ε₂.", "From 5.36 eV to 5.75 eV, ε₁ is negative for one polarisation and positive for another, and that is the widest of several such stretches. But to count as hyperbolic it has to be larger in size than ε₂ in both, and no such range is 0.05 eV wide. Within that stretch it comes nearest at 5.52 eV, where ε is 0.78 + 5.5i along a, 0.22 + 6.6i along b and −0.22 + 5.9i along c."]}, "run_times": {"this_property": ["r²SCAN single point with independent-particle optics (11 atoms, 432 k-points, 182 bands, k·p interpolation between the k-points): 6.0 min on 4 vCPUs (Intel Xeon)."]}}